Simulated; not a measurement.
{"formula": "NaTlCaCl6", "space_group": "P-31c", "property": "relaxed structure and formation energy", "method": {"name": "r²SCAN+rVV10", "program": "our DFT code"}, "notes": ["A learned potential took the relaxation's first steps, and DFT finished it. No distortion of lower symmetry was looked for, except any that an order of spins or orbitals brings, so the crystal may be unstable against one.", "The values with spin–orbit coupling rest on a further run, with no atom moved. All the others leave it out. In our tests on six compounds, our DFT code and VASP differed by 0.01 eV per atom on average in the coupling's effect on the formation energy.", "The hull is built from a list of measured and predicted phases of these elements, in the same method. Most of those were relaxed by a learned potential and then loosely by DFT, which in a few left the potential's cell as it was.", "Without spin–orbit coupling, which lowers free atoms of Tl, Pb, Bi and Po, the cohesive energy is too high.", "The formation energy is relative to bcc Na, hcp Tl, fcc Ca and Cl₂ molecules.", "Our list of phases has no other structure of this formula, so none was compared.", "The gap of a halide in r²SCAN+rVV10 is typically 25 to 35% too narrow, by our tests."], "structure": {"cell": {"a": 6.785, "c": 12.031}, "sites": [["Na", "2b", 0, 0, 0], ["Tl", "2c", "1/3", "2/3", 0.25], ["Ca", "2d", "2/3", "1/3", 0.25], ["Cl", "12i", 0.0138, 0.3553, 0.1265]], "relaxed_in": "r²SCAN+rVV10", "before_relaxation": {"source": "a calculated one from the Alexandria database", "space_group": "P-31c", "cell": {"a": 6.923, "c": 12.464}, "sites": [["Na", "2b", 0, 0, 0], ["Tl", "2c", "1/3", "2/3", 0.25], ["Ca", "2d", "2/3", "1/3", 0.25], ["Cl", "12i", 0.0128, 0.3589, 0.1297]]}}, "values": {"formation_energy_eV_per_atom": -1.823, "energy_above_hull_meV_per_atom": 8, "cohesive_energy_eV_per_atom": 3.33, "band_gap_eV": 2.8, "gap_is_direct": true, "least_direct_gap_eV": 2.8, "density_g_per_cm3": 3.32, "volume_Å3_per_atom": 26.65, "magnetic_order": "none", "formation_energy_with_spin_orbit_eV_per_atom": -1.813, "band_gap_with_spin_orbit_eV": 2.81, "least_direct_gap_with_spin_orbit_eV": 2.81, "dimensions_of_bonding": 3, "is_polar": false, "nearest_neighbours_Å": {"Tl–Cl": 2.61, "Ca–Cl": 2.72, "Na–Cl": 2.81}, "neighbours": {"Na": "6 Cl at 2.81 Å [NaCl₆ octahedron, angles 87 to 93°]", "Tl": "6 Cl at 2.61 Å [TlCl₆ octahedron]", "Ca": "6 Cl at 2.72 Å [CaCl₆ octahedron, angles 83 to 93°]", "Cl": "1 Tl at 2.61 Å, 1 Ca at 2.72 Å and 1 Na at 2.81 Å"}, "shortest_distances_of_other_pairs_Å": {"Tl–Ca": 3.92}, "lowest_mixture_of_other_formulas": [{"formula": "Na3TlCl6", "space_group": "P-31c", "share_of_atoms": 0.37, "formation_energy_eV_per_atom": -1.665, "structure_is_by_analogy": true}, {"formula": "CaCl2", "space_group": "Pbca", "share_of_atoms": 0.333, "formation_energy_eV_per_atom": -2.808, "structure_is_by_analogy": true}, {"formula": "TlCl3", "space_group": "C2/m", "share_of_atoms": 0.296, "formation_energy_eV_per_atom": -0.939, "structure_is_from": "the Materials Project"}], "energy_above_that_mixture_meV_per_atom": 8}, "notes_on_the_results": {"notes": ["Through its 6 Cl, Na shares corners with 6 Tl and 6 Ca. Through its 6 Cl, Tl shares edges with 3 Ca, and corners with 6 Na. Through its 6 Cl, Ca shares edges with 3 Tl, and corners with 6 Na.", "The CaCl₂ in the mixture lies 10 meV per atom below a measured form, which is in space group Pnnm (COD 1011280).", "No moments survive from a start with parallel spins.", "The band gap is direct, at Γ."], "on_the_method": {"known_error": "On compounds with a large volume per atom in our tests, it missed measured formation enthalpies by 0.06 eV per atom and volumes by 1.7% on average. Its competing phases and elements may have used any of our builds. Put on one zero, their energies agreed within 0.13 meV per atom in nine of ten, but about one magnetic run in fifty ended in another state."}}, "run_times": {"relaxation_and_ground_state": ["The learned potential PET-MAD, first guess at the structure, which DFT may not use (18 atoms): 16 s on 4 vCPUs (AMD EPYC).", "Our DFT code, r²SCAN+rVV10 single point, 2 runs (18 atoms): 16 s (18 k-points) and 19 s (32 k-points, spin-polarised) on 4 vCPUs (Intel Xeon).", "Our DFT code, r²SCAN+rVV10 single point (18 atoms, 108 k-points): 8 s on 16 vCPUs (Intel Xeon).", "Our DFT code, r²SCAN+rVV10 relaxation (18 atoms, 32 k-points, 5 steps): 17 s on 16 vCPUs (Intel Xeon).", "Our DFT code, r²SCAN+rVV10 single point with band energies (18 atoms, 32 k-points, bands at 24 k-points): 8 s on 16 vCPUs (Intel Xeon).", "Our DFT code, r²SCAN+rVV10 single point with band energies (18 atoms, 32 k-points, bands at 4 k-points): 23 s on 4 vCPUs (Intel Xeon).", "Our DFT code, r²SCAN+rVV10+SOC single point with band energies (18 atoms, 18 k-points, bands at 8 k-points): 17 s on 16 vCPUs (Intel Xeon).", "Together these used 18 vCPU-minutes."]}}